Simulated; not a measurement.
{"formula": "KPb2CeSe4", "space_group": "P2/m", "property": "magnetic ground state among collinear orders", "method": {"name": "r²SCAN+rVV10", "program": "dft", "known_error": "On compounds of Ce, Yb and the actinides in our tests, it told rightly whether a magnet has a net moment or is an antiferromagnet in 29 of 41, and gave moments to 30 of 43 that have no magnetic order. Its competing phases and elements may have used any of our builds. Put on one zero, their energies agreed within 0.13 meV per atom in nine of ten, but about one magnetic run in fifty ended in another state."}, "notes": ["The moments are spins alone, and a site's is that within a sphere whose radius is about 0.4 of its atom's shortest bond.", "The values with spin–orbit coupling rest on a further run, with no atom moved and the spins started along c. All the others leave it out. A small change in Ce's spin doesn't show that the coupling matters little.", "r²SCAN leaves the 4f electron of trivalent Ce at the Fermi level, which can make an insulator a metal. A partly filled 4f shell has several states in r²SCAN, and a calculation can end in one that is up to 0.1 eV per atom above the lowest.", "With spin–orbit coupling a gap in r²SCAN+rVV10 is usually too narrow, so it needn't be nearer the real one than the gap without.", "The moment on Ce is the spin alone, without the orbital moment, which opposes the spin and is usually larger."], "caution": "Some of these results are doubtful; see the notes after them.", "values": {"magnetic_order": "antiferromagnetic", "kind_of_order_is_decided_in_this_method": false, "net_moment_μB_per_formula_unit": 0.0, "site_moments_μB": {"Ce": [1.02, -1.02]}, "with_spin_orbit": {"sizes_of_spin_moments_μB": {"Ce": 1.01}}, "without_it_on_the_same_k_points": {"sizes_of_spin_moments_μB": {"Ce": 1.02}}, "list_of_orders": [{"order": "the ground state's order (spins opposed in all of the Ce–Ce pairs at 4.35 Å and all at 7.57 Å)", "energy_meV_per_magnetic_atom": -0.7}, {"order": "spins opposed in all of the Ce–Ce pairs at 4.35 Å and 3/4 at 7.57 Å", "energy_meV_per_magnetic_atom": -0.5}, {"order": "spins opposed in all of the Ce–Ce pairs at 4.35 Å and half at 7.57 Å", "energy_meV_per_magnetic_atom": -0.5}, {"order": "parallel spins", "energy_meV_per_magnetic_atom": 0}]}, "structure": {"cell": {"a": 7.571, "b": 4.364, "c": 7.557, "beta": 108.56}, "sites": [["K", "1a", 0, 0, 0], ["Pb", "1e", 0.5, 0.5, 0], ["Pb", "1g", 0.5, 0, 0.5], ["Ce", "1f", 0, 0.5, 0.5], ["Se", "2m", 0.2435, 0, 0.7356], ["Se", "2n", 0.2521, 0.5, 0.2685]], "relaxed_in": "r²SCAN+rVV10", "starting_structure": "a calculated one from the Alexandria database"}, "ground_state": {"method": "r²SCAN+rVV10", "program": "dft", "energy_above_hull_meV_per_atom": 62}, "notes_on_the_results": {"notes": ["By their coarse meshes of k-points, the list's energies can be several meV off.", "The magnetic order is undecided, since the states that were compared may fill their orbitals differently. The values are for the one that ends lowest. Spins are opposed in all of the Ce–Ce pairs at 4.36 Å. The spins form alternating (1 1 −1) layers, 3.6 Å apart.", "This is the lowest state found from ten collinear starts. The list's distances and energies, per Ce, are from rougher runs with fewer k-points, on the structure relaxed from parallel spins. With the two compared states relaxed and with the full k-points, this state lies 60 meV per Ce below parallel spins. The list leaves out further states, from +144 up.", "In our runs on such 4f spins, the parallel order and the best opposed one mostly lie within a few meV, so a difference this large probably comes from another filling of the 4f orbitals. So the order is in doubt.", "Beside the open 4f shell of trivalent Ce, the gap in r²SCAN+rVV10 usually opens at the 4f levels, and one of this size was typically a third of HSE06's in our tests.", "A run with spin–orbit coupling can settle in several states, so it was started both afresh and from the saved density of a run without the coupling. The start from the density gives the values with the coupling, since it ended 147 meV per Ce atom below the fresh start, which had a gap of 0.39 eV. These starts can't rule out a still lower state. Each run that read the density was on the DFT code, and its time includes a repeat of the run that saved it."]}}